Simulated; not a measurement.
{"step": "Mo((CH3)3CN)2(N(CH3)2)(NH3)* → Mo((CH3)3CN)2(N(CH3)2)(NH2)* + H*", "face": "β-Mo₂N(001)", "about": "Part of a network of reactions for the thermal atomic layer deposition of Mo2N on itself. The slab was cut from the crystal at rev-vdW-DF2's lattice (a = 4.244, c = 7.987 Å), and is 10.3 Å thick, with its lowest 67% of atoms held and Mo and N outermost. In rev-vdW-DF2 it had the lowest surface energy of 12 endings with the film's own formula, of 8 low-index faces that aren't polar, each in its smallest cell. In rev-vdW-DF2's tests of this slab with Cl, CO and an adatom, a finer k-mesh than the energies' moved an energy of adsorption by up to 0.03 eV (1.3%), a wider cell (where the site was the same) by 0.01 eV (0.4%), and more held layers by 0.01 eV (0.6%), where the percentages are of those energies' mean size. In rev-vdW-DF2 3.5% of the bulk crystal's phonon modes are imaginary, down to 125i cm⁻¹, so it may distort, though this slab didn't. By that functional's static energies this ending would take up more N wherever the film is stable, so a lone fragment here binds to a face that would probably be partly covered. Vibrations are taken on a rigid slab, so by the reduced mass the stretch of a bond to one of its N, other than H's, can be a quarter or more too low. The film is taken to be this form of the crystal, though it may grow in another, or be amorphous.", "method": "Plane-wave PAW DFT in our DFT code. rev-vdW-DF2 made the structures and vibrations, from starts that learned potentials proposed, and r²SCAN+rVV10, optB88-vdW and RPBE are single points on those structures. optB88-vdW is close kin to rev-vdW-DF2, so their agreement shows little, and RPBE has no dispersion, so it binds large fragments too weakly. A star marks what is adsorbed. Each fragment is alone in its cell on a clean face, where a film that grows is crowded and rough. Energies are electronic, with no zero-point energy unless they say so. The slab is Mo108N54, with its lowest 108 atoms held, in a cell of 1.62 nm² by 27.5 Å, with a dipole correction. Its k-mesh is 2×2 shifted for structures and 2×2 shifted for energies, which are extrapolated from a Gaussian smearing of 0.2 eV. Each energy had a search for lower electronic states. rev-vdW-DF2's also tested for a magnet, and the other methods have spin only where it found one. Wavenumbers are with the slab held still, so by the reduced mass the stretch of a bond to one of its atoms is too low, by up to about half where that atom is much the lighter. Reactants and products are each at their lowest found, and apart, from runs that aren't among those timed here. Atoms count as bonded within 1.22 times the sum of their covalent radii plus 0.1 Å, and hollows of different stacking aren't told apart.", "search": "The learned potential PET-MAD began 18 scans and 40 guesses with the bonds half made, and refined the lowest, which it also tried at 24 other places. Another learned potential climbed from 32 copies of the lowest tops. DFT tried 2 of the lowest paths, and a lower one may exist. Moves between sites and conformers are taken to be faster than the step. One calculator jumped between all these structures, which is the likely cause of any warning on its trajectory's energy.", "known_errors": ["Against 15 barriers of small molecules on Ru, Rh, Ir and NiAl, derived from measurements (three are those of functionals that match molecular beams, one of them RPBE), the mean absolute error was 0.41 eV (46% of the mean size) in rev-vdW-DF2, 0.50 (55%) in r²SCAN+rVV10, 0.35 (39%) in optB88-vdW and 0.16 (18%) in RPBE. On average rev-vdW-DF2 put the 7 from the gas 0.56 eV (77%) too low, the 5 splittings on the surface 0.29 eV (31%) too low and the 3 recombinations 0.28 eV (22%) too high. In rev-vdW-DF2, 29 differences between them of over 0.2 eV (0.87 on average) were 58% off, and 86% had the right sign. So rev-vdW-DF2 missed our pass mark (0.2 eV and 25%, with differences under 50% off and 85% right in sign). RPBE met it. Trends between faces are barely tested. No measured case had a halogen, a precursor or a large ligand, or was on Mo or a silicide.", "In all 26 whole reactions that were checked against tabulated enthalpies (of metal halides, carbonyls and RuO₄), all four methods put the way from the gaseous precursor to the film too far uphill, by a mean 1.6 to 1.9 eV a molecule (47% to 57% of the mean size). Their spread doesn't show this error, and how it's shared among the steps is unknown.", "A random 162 steps were searched again on PET-MAD alone, about three times as hard and from another seed. In rev-vdW-DF2 its top was over 0.1 eV lower (about 14% of a typical barrier) in 24, and that much higher in 11. Only 10 of the lower ones were converged saddles that lead to the products, and those were at most 0.5 eV lower.", "As a test of the program alone, VASP made r²SCAN+rVV10 single points on the same structures for 1099 steps of smaller fragments without spin. Its barriers differed from our DFT code's by a mean 0.004 eV (0.6% of their mean size), and by at most 0.03."], "outcome": "On the lowest proposed path DFT couldn't converge this step's saddle, so the barrier is only an estimate, which may be too high or too low. The top is no stationary point: DFT relaxed it with its reacting coordinates held where PET-MAD's path was highest, and with springs on any other bond within the adsorbate that was about to part. ", "reaction_energy_eV": {"rev-vdW-DF2": -1.46, "r²SCAN+rVV10": -1.53, "optB88-vdW": -1.38, "RPBE": -1.29, "range": "0.24 eV, 17% of their mean size (0.15 eV without RPBE)", "signs": "agree"}, "in_rev-vdW-DF2": {"apart": {"Mo((CH3)3CN)2(N(CH3)2)(NH3)*": "Mo to 4 Mo; N to 1 Mo (×3)", "Mo((CH3)3CN)2(N(CH3)2)(NH2)*": "Mo to 4 Mo; N to 1 Mo (×4)", "H*": "H to 4 Mo"}, "at_the_top": {"bonds_to_the_slab_Å": {"Mo1–Mo(s)": [2.71, 2.79, 2.94, 2.97], "N15–Mo(s)": [2.02], "N29–Mo(s)": [2.03], "N34–Mo(s)": [2.21], "N39–Mo(s)": [2.28], "H40–Mo(s)": [1.85]}, "own_bonds_Å": {"C2–C6": 1.54, "C6–C7": 1.54, "C6–C11": 1.54, "Mo1–N15": 1.94, "C6–N15": 1.47, "C16–C20": 1.54, "C20–C21": 1.54, "C20–C25": 1.54, "Mo1–N29": 1.95, "C20–N29": 1.47, "Mo1–N34": 2.24, "C30–N34": 1.47, "N34–C35": 1.48, "Mo1–N39": 2.28}, "bader_charge_e": -1.25, "bader_charges_e": {"Mo1": 1.31, "C2": 0.02, "C6": 0.38, "C7": 0.01, "C11": -0.01, "N15": -1.12, "C16": -0.04, "C20": 0.38, "C21": 0.02, "C25": 0.02, "N29": -1.11, "C30": 0.3, "N34": -1.08, "C35": 0.29, "N39": -1.09}, "work_function_eV": {"clean": 4.16, "with_it": 3.1}, "d_band_centre_of_the_bonded_atoms_when_clean_eV": -0.31, "largest_move_of_a_slab_atom_Å": 0.18}}, "notes": ["Whatever has over nine atoms other than H is in a wider cell than the rest. Each energy is taken against its own cell's clean slab."], "doubts": ["Some of these results are doubtful; see the notes after them."], "notes_on_the_results": {"doubts": ["Mo((CH3)3CN)2(N(CH3)2)(NH3)* had the program's warning on its electronic state: density in vacuum.", "The top had the program's warning on its electronic state: density in vacuum."]}, "run_times": ["a search for a fragment's poses with the learned potential PET-MAD (204 atoms): 4,234 s on 16 vCPUs (Intel Xeon).", "a search for a step's saddles with the learned potential PET-MAD (204 atoms): 3,012 s on 16 vCPUs (AMD EPYC).", "rev-vdW-DF2 search for a saddle and its ends in our DFT code, with the learned potential PET-MAD choosing the steps, 2 runs (204 atoms): 2,578 to 6,700 s each on 16 vCPUs (AMD EPYC, Intel Xeon).", "rev-vdW-DF2 relaxation of a slab in our DFT code (162 atoms): 446 s on 16 vCPUs (Intel Xeon).", "rev-vdW-DF2 single point on a slab in our DFT code, with a search for lower electronic states, 3 runs (162 to 204 atoms): 73 to 1,023 s each on 16 vCPUs (AMD EPYC, Intel Xeon).", "r²SCAN+rVV10 single point on a slab in our DFT code, with a search for lower electronic states, 2 runs (162 to 204 atoms): 229 to 585 s each on 16 vCPUs (AMD EPYC, Intel Xeon).", "optB88-vdW single point on a slab in our DFT code, with a search for lower electronic states, 2 runs (162 to 204 atoms): 88 to 178 s each on 16 vCPUs (Intel Xeon).", "RPBE single point on a slab in our DFT code, with a search for lower electronic states, 2 runs (162 to 204 atoms): 68 to 100 s each on 16 vCPUs (AMD EPYC).", "searches for saddles and their ends with a learned potential, and not DFT (204 atoms): 41 s on one shared H100.", "rev-vdW-DF2 force constants of an adsorbate by finite differences in our DFT code, 7 runs (204 atoms): 1,721 to 6,060 s each on 16 vCPUs (AMD EPYC, Intel Xeon)."]}